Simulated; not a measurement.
{"formula": "Au4Sn3", "space_group": "I-43d", "property": "plasma frequency and Fermi velocity", "method": {"name": "r²SCAN", "program": "The DFT code and BoltzTraP2 26.3.1", "known_error": "In our tests on 28 metals, its plasma frequencies missed the measured ones by 13% in the median and were mostly too high, most of all in the magnets Fe and FeSn, at 1.7 and 2.6 times the measured."}, "notes": ["BoltzTraP2 interpolated the bands from 1240 irreducible k-points. The sums over the Fermi surface are at 300 K, without spin–orbit coupling. The plasma frequency is Drude's, unscreened. All electrons are taken to have one mean free path λ, which isn't calculated. Correlations that make electrons heavier are left out."], "values": {"plasma_frequency_eV": 5.62, "rms_fermi_velocity_1e5_m_per_s": 8.04, "resistivity_times_mean_free_path_1e-16_ohm_m2": 13.5}, "structure": {"cell": {"a": 8.435}, "sites": [["Au", "16c", 0.0853, 0.0853, 0.0853], ["Sn", "12a", 0.375, 0, 0.25]], "relaxed_in": "r²SCAN", "starting_structure": "a calculated one from the Alexandria database"}, "ground_state": {"method": "r²SCAN", "program": "dft", "energy_above_hull_meV_per_atom": 83, "magnetic_order": "none"}, "notes_on_the_results": {"notes": ["On their own k-mesh, these sums have 0.40 states per eV and atom at the Fermi level."]}, "run_times": {"this_property": ["r²SCAN single point with band energies, 2 runs (14 atoms, 6×6×6 k-mesh): 41 s (bands at 20 k-points) and 50 s (bands at 35 k-points) on 4 vCPUs (Intel Xeon).", "r²SCAN single point with band energies, 10 runs (14 atoms, 6×6×6 k-mesh): from 20 s (bands at 195 k-points) to 2.3 min (bands at 320 k-points) on 16 vCPUs, summing to 13 min.", "BoltzTraP2, band interpolation and Boltzmann transport, 6 runs (14 atoms, 6 bands): from 7 s (20 irreducible k-points) to 27 s (1,240 irreducible k-points) on 4 vCPUs (AMD EPYC), summing to 72 s.", "Together these used 3.7 vCPU-hours."]}}